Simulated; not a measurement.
{"series": "The residual resistivity of silicides with Ru on sites of the other element, about 12 for each 100 of all the crystal's sites", "what_changes": "the host", "about": "These values are gathered from the members' own records, and the series may have further members that aren't given here. A pair of members is compared in the methods that have both. The methods disagree on it if two put it in opposite orders, each by more than any stated margin, and it's otherwise too close to tell if one is within that margin. Signs are counted likewise. A percentage is null where the mean size is within the margin. Agreement between methods doesn't show that they're right.", "quantities": [{"quantity": "the residual resistivity, in µΩ·cm", "methods_and_checks": ["The Kubo–Greenwood formula on plane-wave DFT in VASP, with our own extrapolation from an added scattering rate η to none, in three random supercells of about 200 sites, with their atoms at rest after relaxations by a learned potential and then PBEsol. The cells' scatter leaves a value unsure by several per cent or more, in all the methods alike, so close members' order is unsure. We didn't calculate whether a crystal would hold so much disorder. We compared about 680 of our results with about 3 defects for each 100 sites, in PBEsol, with the dilute limit by another method and program, which they needn't match exactly. In hosts with ample carriers, about 530 defects with no spin gave a median of 0.99 times that limit, with four fifths between 0.78 and 1.22 times, and all between 0.3 and 2.5. Another 70 weak scatterers, whose limit is under 5 µΩ·cm, gave 0.8 to 2.3 times, and 34 that were run with spin 0.2 to 1.9. In semimetals and other hosts with few carriers, 46 gave 0.1 to 3.3 times. That leaves out the cases that we call unresolved and ten whose guests lay in another place, and no larger amount was compared. The functionals share these errors, so their spread is no bound on them. This method narrowly passed its lab check on crystals. r²SCAN (or PBEsol, for three with moments) was off by a factor of 1.32 on average, where our limit for passing is 1.35, against the measured residual resistivities of 21 crystals with 2 to 26% of vacancies or solutes. It gave 0.6 to 1.3 times the measured value, but 3.5 times for one nitride whose perfect crystal is unstable. It put in the right order all ten pairs that differ only in amount, and whose measured values differ by over 20%. None had interstitials or exchanged atoms, and none was of NiAl, TiN, Ru, Mo, Rh or Ir."], "members": [{"member": "NiSi (MnP type), with 12.0 for each 100 of all its sites, which is 24% of its Ni sites", "note": "A cell changed its shape by 8%, which a film's surroundings might not allow. So it may no longer have the named structure.", "r²SCAN": 182.0, "PBEsol": 173.0, "LDA": 171.0}, {"member": "TiSi2 (C54), with 11.9 for each 100 of all its sites, which is 36% of its Ti sites", "note": "Above about 300 µΩ·cm, localisation and the functionals' too small gaps matter, so the true value may be far higher.", "r²SCAN": 343.0, "PBEsol": 330.0, "LDA": 329.0}], "agreement": {"margin": 2.0, "all methods": {"on_each_member's_sign": {"agree": 2, "disagree": 0}, "on_each_pair's_order": {"agree": 1, "disagree": 0}}, "PBEsol against r²SCAN": {"on_each_member's_sign": {"agree": 2, "disagree": 0}, "on_each_pair's_order": {"agree": 1, "disagree": 0}, "mean_difference": -11.0, "mean_absolute_difference_as_percent_of_the_mean_size": 4.2, "mean_absolute_difference_in_changes_between_members_as_percent_of_their_mean_size": 2.5}, "LDA against r²SCAN": {"on_each_member's_sign": {"agree": 2, "disagree": 0}, "on_each_pair's_order": {"agree": 1, "disagree": 0}, "mean_difference": -12.5, "mean_absolute_difference_as_percent_of_the_mean_size": 4.8, "mean_absolute_difference_in_changes_between_members_as_percent_of_their_mean_size": 1.9}}}]}